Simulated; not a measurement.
{"formula": "V2WS6", "space_group": "C2/m", "property": "Bader charges", "method": {"name": "r²SCAN+rVV10, with Bader's analysis of the density", "program": "our DFT code", "known_error": "In our tests on over 100 crystals, our DFT code's and VASP's mean charges of an element differed by 0.01 e in the median, and by about 0.3 e at most, in perchlorates, where our DFT code's match a calculation with all the electrons."}, "notes": ["A Bader charge is not an oxidation state: in a salt it's usually smaller, and in an alloy it also counts how the atoms share the space.", "Our own script averages the atoms' charges, and gives any maximum of the density on a bond between two like atoms of a non-metal or metalloid to those atoms.", "Electrons between the atoms, as in an electride, count as an atom's unless the density has a maximum there.", "The values leave out spin–orbit coupling.", "The remaining notes are on the crystal's structure and ground state.", "Without a U, r²SCAN+rVV10 can turn an insulating sulfide or selenide with moments into a metal, as r²SCAN did GaV₄S₈ in our tests, though most such metals had no gap in HSE06 either.", "r²SCAN+rVV10 can give a metal moments that are too large, or that the real one lacks, and can choose the wrong order."], "values": {"mean_charges_e": {"V": 1.55, "W": 1.54, "S": -0.77}, "mean_basin_volumes_Å3": {"V": 8.5, "W": 12.7, "S": 22.0}}, "structure": {"cell": {"a": 15.249, "b": 3.202, "c": 7.059, "beta": 110.01}, "sites": [["V", "4i", 0.3432, 0, 0.6894], ["W", "2a", 0, 0, 0], ["S", "4i", 0.1673, 0, 0.0799], ["S", "4i", 0.1734, 0, 0.5682], ["S", "4i", 0.5013, 0, 0.7452]], "relaxed_in": "r²SCAN+rVV10", "starting_structure": "a calculated one from the Alexandria database"}, "ground_state": {"method": "r²SCAN+rVV10", "program": "our DFT code", "energy_above_hull_meV_per_atom": 117, "magnetic_order": "antiferromagnetic"}, "run_times": {"this_property": ["Our DFT code, r²SCAN+rVV10 single point with Bader charges (18 atoms, 324 k-points, spin-polarised): 1.9 min on 16 vCPUs (AMD EPYC)."]}}